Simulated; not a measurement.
{"formula": "CsSCN", "space_group": "Pnma", "property": "the elastic constants, and the bulk, shear and Young's moduli", "method": {"name": "small strains, starting from the crystal as relaxed in r²SCAN+rVV10", "program": "our DFT code", "run_in": "r²SCAN+rVV10", "as_run": ["Our DFT code strained the relaxed crystal, in r²SCAN+rVV10."], "in_general": "The cell is strained slightly along each independent direction, its atoms are relaxed, and the elastic constants are read from the stresses, in the ground state's own method and magnetic order. The moduli are Hill's means for a dense polycrystal at 0 K. They say how a perfect crystal gives at first, and nothing of when it yields or breaks. Our DFT code, VASP or ABINIT gives the forces and stresses, and our own scripts fit the constants to them. Outside our DFT code they also relax the atoms, and they correct VASP's stress for its cutoff."}, "notes": ["Our DFT code strained the relaxed crystal, in r²SCAN+rVV10."], "values": {"bulk_modulus_in_GPa": 17, "shear_modulus_in_GPa": 6, "Young's_modulus_in_GPa": 16}, "structure": {"cell": {"a": 7.885, "b": 6.186, "c": 8.346}, "sites": [["Cs", "4c", 0.1768, 0.25, 0.1094], ["C", "4c", 0.1697, 0.25, 0.5605], ["N", "4c", 0.2845, 0.25, 0.4698], ["S", "4c", 0.0153, 0.25, 0.6906]], "relaxed_in": "r²SCAN+rVV10", "starting_structure": "a calculated one from the Materials Project"}, "notes_on_the_results": {"notes": ["Elastic constants in GPa (atoms relaxed under strains of about 1%, x along a and y in the plane of a and b): C₁₁ = 21.1, C₁₂ = 8.6, C₁₃ = 18.0, C₂₂ = 29.7, C₂₃ = 7.0, C₃₃ = 33.9, C₄₄ = 3.3, C₅₅ = 9.9, C₆₆ = 4.1.", "A polycrystal, by Hill's mean: bulk modulus 16.5 GPa, shear modulus 6.0 GPa, Young's modulus 16.0 GPa, Poisson's ratio 0.34."]}, "run_times": {"this_calculation": ["Our DFT code, r²SCAN+rVV10 relaxation in a fixed cell for the elastic constants, 7 runs (16 atoms, 48 k-points): from 8 s to 28 s (both of those: 4 steps) on 16 vCPUs, summing to 99 s."]}}